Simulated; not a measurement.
{"formula": "Hf3Ni4Bi2Sb2", "space_group": "I-42m", "property": "electric field gradients and quadrupole couplings", "method": {"name": "r²SCAN", "program": "our DFT code", "known_error": "In our tests on 74 crystals, 83 quadrupole couplings of various elements lay typically 10% from the measured ones, and within 25% four times in five, though small ones can be far off."}, "notes": ["The gradients are for atoms at rest. Vzz is the tensor's principal value of largest size. A coupling is the size of eQVzz/h, for the isotope's tabulated quadrupole moment Q (Stone, IAEA, INDC(NDS)-0833, 2021, and for Bi arXiv:2503.19488). A site's number counts its element's sites in the structure's order. The gradients are calculated with harder PAW data than usual, which can change the gradients at elements other than Bi by about a tenth.", "Spin–orbit coupling is left out, which can move the gradients at and beside Hf, Bi and Sb. In our tests it moved some heavy elements' by next to nothing, and Bi's in Bi₂Se₃ by over half.", "The gradient at Ni is less sure than the known error says. In our repeats of gradients over 0.3 × 10²¹ V/m² that passed our other checks, our DFT code's and VASP's sizes differed by over a quarter at 17 of 48 sites of Ni and 12 of 44 of Ir, against 4% of all others."], "caution": "The crystal's structure or ground state is in some doubt; see the notes after the results.", "structure": {"cell": {"a": 6.129, "c": 11.95}, "sites": [["Hf", "2a", 0, 0, 0], ["Hf", "4d", 0, 0.5, 0.25], ["Ni", "8i", 0.2359, 0.2359, 0.1261], ["Bi", "4e", 0, 0, 0.2689], ["Sb", "4c", 0, 0.5, 0]], "relaxed_in": "r²SCAN", "starting_structure": "a calculated one from the Open Quantum Materials Database"}, "values": {"sites": {"Hf1": {"Vzz_1e21_V_per_m2": -2.19, "asymmetry": 0.0, "isotope": "177Hf", "quadrupole_coupling_size_MHz": 178, "highest_NQR_line_MHz": 38.2}, "Hf2": {"Vzz_1e21_V_per_m2": -4.55, "asymmetry": 0.0, "isotope": "177Hf", "quadrupole_coupling_size_MHz": 371, "highest_NQR_line_MHz": 79.5}, "Ni": {"Vzz_1e21_V_per_m2": -2.78, "asymmetry": 0.6, "isotope": "61Ni", "quadrupole_coupling_size_MHz": 10.9, "highest_NQR_line_MHz": 5.76}, "Bi": {"Vzz_1e21_V_per_m2": -24.2, "asymmetry": 0.32, "Vzz_axis": "at right angles to c", "isotope": "209Bi", "quadrupole_coupling_size_MHz": 247, "highest_NQR_line_MHz": 40.8}, "Sb": {"Vzz_1e21_V_per_m2": 5.09, "asymmetry": 0.74, "isotope": "121Sb", "quadrupole_coupling_size_MHz": 66.8, "highest_NQR_line_MHz": 18.4}}}, "ground_state": {"method": "r²SCAN", "program": "our DFT code", "energy_above_hull_meV_per_atom": 11, "magnetic_order": "none"}, "notes_on_the_results": {"notes": ["By Löwdin's projections, Bi's p orbital along the axis of Vzz holds 1.28 electrons, and the two across it 1.19 each on average. These counts move charge from anions to cations, so they compare only between sites with like neighbours, and to about 0.03 electron. In our tests an imbalance of under 0.2 electron followed the gradient poorly.", "The remaining notes are on the crystal's structure and ground state.", "Without spin–orbit coupling, a narrow gap in r²SCAN of a compound of Sb, Te, Hg or Tl can be too wide as well as too narrow."]}, "run_times": {"this_property": ["Our DFT code, r²SCAN single point with electric field gradients (11 atoms, 200 k-points, 800 eV cutoff): 71 s on 4 vCPUs (AMD EPYC).", "Our DFT code, r²SCAN single point (11 atoms, 200 k-points): 36 s on 4 vCPUs (AMD EPYC).", "Together these used 7.1 vCPU-minutes."]}}